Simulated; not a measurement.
{"formula": "Li10B14O25Cl2", "space_group": "F23", "property": "lattice thermal conductivity", "of": {"temperature_K": 300}, "method": {"name": "the phonons' Boltzmann equation with three-phonon, four-phonon and isotope scattering, and wave-like tunnelling between branches, on forces from r²SCAN", "program": "The DFT code, phono3py 4.13 and FourPhonon 1.3, with our own scripts for the force constants", "known_error": "Our test against measurement left out runs that failed such a check."}, "notes": ["The crystal is taken as perfectly ordered, and any mixing of its elements on one kind of site, as in a solid solution, would usually lower the conductivity, and greatly if their masses differ widely.", "An element's sites are numbered in the order in which the structure lists them.", "Wavevectors q are in the reciprocal axes of the conventional cell.", "The remaining notes are on the crystal's structure and ground state.", "The gap in r²SCAN is typically 20 to 30% too narrow, by our tests."], "caution": "Some of these results are doubtful; see the notes after them.", "structure": {"cell": {"a": 12.093}, "sites": [["Li", "16e", 0.1153, 0.1153, 0.1153], ["Li", "24f", 0.2929, 0, 0], ["B", "16e", 0.3309, 0.3309, 0.3309], ["B", "16e", 0.8507, 0.8507, 0.8507], ["B", "24g", 0.5007, 0.25, 0.25], ["O", "4c", 0.25, 0.25, 0.25], ["O", "48h", 0.0677, 0.1507, 0.7719], ["O", "48h", 0.0702, 0.2316, 0.3477], ["Cl", "4a", 0, 0, 0], ["Cl", "4b", 0.5, 0.5, 0.5]], "relaxed_in": "r²SCAN", "starting_structure": "a calculated one from the Materials Project"}, "values": {"conductivity_W_per_m_K": null}, "ground_state": {"method": "r²SCAN", "program": "dft", "energy_above_hull_meV_per_atom": 0, "magnetic_order": "none"}, "notes_on_the_results": {"notes": ["The conductivity isn't settled, since the mesh of phonons is too coarse for it.", "The solution itself came to 3.47 W/(m K), as a mean over directions. That and the figures below may be far off, and count as no values. The force constants were fitted to the forces in 28 randomly displaced supercells, with Born charges found by perturbation theory with r²SCAN.", "The heat capacity is 2.67 MJ/(m³ K). In displacements as large as classical thermal motion's, the cubic forces are 11% of the harmonic ones. The strongest bonds set that figure, which says little of a loosely held atom. Over all the modes, most of which carry little heat, the phonons' widths are on average 5.2% of their frequencies. Four-phonon collisions make 7% of the scattering of those that carry the heat.", "Half of the heat is carried by phonons below 88 cm⁻¹, and nine tenths below 210, in a spectrum that reaches 1422. Half is carried by free paths of over 24 nm, in modes that hold 0.39% of the heat capacity. Half is carried by phonons that are faster than 4.8 km/s, and half by those that live longer than 4.1 ps. These medians follow whichever modes still carry the heat, so more scattering can raise them.", "By frequency, in steps of 100 cm⁻¹ from zero, the shares of the heat are 75, 15, 2, 2, 1 and 1%, with 4% above 600. By branch, counted from the lowest at each wavevector, the first 6 carry 29, 27, 26, 1, 3 and 0%, and the other 147 together 13%.", "These are the 8 modes with the largest shares of the heat on this mesh of 125 wavevectors, each with its number of equivalent wavevectors, its frequency, speed and lifetime, and their joint share: branch 3 at q = (1/5, 1/5, 1/5), ×8, 87 cm⁻¹, 8.4 km/s, 4.8 ps, 15.4%; branch 1 at q = (1/5, 1/5, 1/5), ×8, 50 cm⁻¹, 4.9 km/s, 10 ps, 11.4%; branch 3 at q = (2/5, 0, 0), ×6, 93 cm⁻¹, 7.4 km/s, 4.8 ps, 8.5%; branch 2 at q = (1/5, 1/5, 1/5), ×8, 50 cm⁻¹, 4.9 km/s, 6.9 ps, 7.8%; branch 2 at q = (3/5, 1/5, 1/5), ×24, 97 cm⁻¹, 4.6 km/s, 3.1 ps, 6.2%; branch 2 at q = (2/5, 0, 0), ×6, 64 cm⁻¹, 5.3 km/s, 6.6 ps, 6.0%; branch 1 at q = (3/5, 1/5, 1/5), ×24, 94 cm⁻¹, 4.0 km/s, 3.1 ps, 4.8%; branch 2 at q = (2/5, 2/5, 0), ×12, 89 cm⁻¹, 5.2 km/s, 3.2 ps, 4.5%. The modes nearest Γ also stand for the longer waves that the mesh misses, so their shares, and those of the lowest frequencies, depend on the mesh.", "It would be 6% higher without four-phonon scattering, 1% higher with one isotope of each element, and the same by relaxation times. Tunnelling between modes gives 32% of it, or 1.1 W/(m K), which is left out of the shares of the heat above. Our own correction for the longest sound waves, which phono3py's mesh samples poorly, gives 17% of the conductivity. In grains of 100 nm, whose walls scatter every phonon, it is 2.93 W/(m K), or 84% as much. That includes 1.1 W/(m K) of tunnelling, which was calculated again with the walls' scattering added to the modes' widths. Of the heat in those grains, tunnelling aside, half is carried below 92 cm⁻¹ and nine tenths below 308, and the lowest three branches carry 78%. Tunnelling isn't calculated again for the mean values without four-phonon scattering and with one isotope of each element, but is held at 1.1 W/(m K).", "By the fitted force constants, the lowest optical mode at Γ is 129 cm⁻¹, with 56% of its kinetic energy on Cl (43% on Cl1 and 14% on Cl2) and 32% on O (26% on O2); and the lowest mode of the waves that double the cell, at L, is 101 cm⁻¹, moving the atoms mostly across the wavevector, with 53% of its kinetic energy on O (30% on O3 and 21% on O2), 20% on B, 17% on Cl and 10% on Li. A mode can be low because its atoms are heavy, so these shares needn't show which atom is held most loosely.", "At 300 K its phonons are strongly damped. Heat then also shifts their frequencies, which is left out, and can change the value by a third or more.", "A separate calculation of its harmonic spectrum, by frozen waves, found no imaginary mode at its own wavevectors."]}, "run_times": {"this_property": ["Drawing of randomly displaced supercells: 5 s on 4 vCPUs (Intel Xeon).", "r²SCAN single point, 32 runs: from 9 s (153 atoms, 2 k-points) to 32 s (204 atoms, 2×2×2 k-mesh) on 16 vCPUs (AMD EPYC), summing to 8.9 min.", "r²SCAN DFPT permittivity and Born charges with their ground state (51 atoms, 3×3×3 k-mesh, further k-points of its own for the field's response): 21 s on 16 vCPUs (Intel Xeon).", "phono3py and FourPhonon, phonon Boltzmann transport with three-phonon scattering and randomly sampled four-phonon processes, after a fit of force constants to given forces (51 atoms, 125 three-phonon q-points): 5.4 min on 16 vCPUs (AMD EPYC).", "Together these used 3.9 vCPU-hours."]}}